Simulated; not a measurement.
{"formula": "CaMgSe2", "space_group": "R-3m", "property": "point defect", "of": {"defect": "Li on Mg's site"}, "method": {"name": "HSE06 supercell at one k-point, with the atoms held where r²SCAN left them after a search in PBEsol, and corrected for its size", "program": "VASP 6.6.1, with our DFT code for the band gap and the permittivities, and pydefect 0.10.1 for the correction", "known_error": "Only two deep acceptors' levels were checked, which were 0.06 and 0.13 eV deeper than measured; it binds localised holes less deeply than our study in r²SCAN, by up to 2 eV in the widest gaps."}, "notes": ["Charges from +1 to −1 were calculated, in a supercell of 48 atoms whose images lie 10.7 Å apart. There, at one mean-value k-point, away from Γ, VASP relaxed ten defect structures with PBEsol, and then, with r²SCAN, the best at each charge that the defect held. A relaxation stops, often at its first step in the second functional, once it is predicted to gain under 4 meV more in the first or 8 meV in the second, and that gain is counted. One that runs out of steps may have up to 50 meV left. The size correction (after Kumagai and Oba) uses a static permittivity of 13.6 to 13.7 by axis.", "Only the nearest neighbours are listed, so longer bonds may be left out.", "The remaining notes are on the crystal's structure and ground state.", "The gap in r²SCAN is typically 20 to 30% too narrow, by our tests."], "caution": "Some of these results are doubtful; see the notes after them.", "values": {"host_band_gap_eV": 3.37, "stable_charges": [0, -1], "further_charges_may_be_stable": true, "transition_levels": [{"charges": "0/-1", "above_valence_band_eV": 0.04, "below_conduction_band_eV": 3.33, "kind": "shallow acceptor"}]}, "structure": {"cell": {"a": 4.034, "c": 19.771}, "sites": [["Ca", "3a", 0, 0, 0], ["Mg", "3b", 0, 0, 0.5], ["Se", "6c", 0, 0, 0.2433]], "relaxed_in": "r²SCAN", "starting_structure": "a calculated one from the Alexandria database"}, "ground_state": {"method": "r²SCAN", "program": "our DFT code", "energy_above_hull_meV_per_atom": 27, "magnetic_order": "none"}, "notes_on_the_results": {"notes": ["VASP then ran HSE06 on two of the defect's structures and on the perfect cell, with the atoms held. Those are the states that were stable in r²SCAN or might become so, and the hybrid hasn't tested any other charge. The valence-band top is the perfect cell's highest level, moved by r²SCAN's step from its k-point to the true top, and the gap of 3.4 eV is HSE06's by our DFT code.", "As the Fermi level rises through the gap, the defect's charge goes from 0 to −1. (0/−1) is shallow: no deeper state of its hole was found, and a hydrogen-like model with a calculated band mass of 0.53 free-electron masses binds it by roughly 0.038 eV. No positive state was found to be stable in the gap (but no starting structure put a second hole into the first one's distortion).", "Counting from the valence-band top, the study from r²SCAN's energies, in the same gap, has (0/−1) at 0.08 eV. That study's energy at a charge of 0 isn't plain r²SCAN's, whose self-interaction tends to spread a carrier. The trapped hole's energy is taken from its orbital, as calculated in the same structure without that carrier.", "At a charge of −1, it has 6 Se at 2.80 to 2.86 Å, where Mg had 6 Se at 2.78 Å.", "A shallow level's depth isn't the hybrid's own, since the model takes its mass and permittivity from the study in r²SCAN. HSE06 often makes so wide a gap too narrow, by a few tenths of an eV or, in the widest, by over 2 eV, so levels may lie further from one edge or both than is given, and one just inside the true gap may be missed."]}, "run_times": {"this_property": ["Our DFT code, r²SCAN single point (4 atoms, 108 k-points): 3 s on 4 vCPUs (Intel Xeon).", "Our DFT code, HSE06 single point (4 atoms, 108 k-points): 6 s on 16 vCPUs (Intel Xeon).", "Our DFT code, r²SCAN single point with band energies (4 atoms, 196 k-points, bands at 4 k-points): 4 s on 4 vCPUs (Intel Xeon).", "Our DFT code, r²SCAN DFPT Γ-point phonons, permittivity and Born charges with their ground state (4 atoms, 108 k-points, further k-points of its own for the field's response): 26 s on 4 vCPUs (AMD EPYC).", "pydefect, finite-size charge corrections, 14 runs: 2 to 3 s each on 4 vCPUs (AMD EPYC), summing to 39 s.", "Its runs, timed or not, include those on the perfect crystal, and the semilocal search for the defect's structures."]}}